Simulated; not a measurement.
{"formula": "SrCaTi2O6", "space_group": "Pmc2_1", "property": "large polarons", "method": {"name": "r²SCAN, by Fröhlich's model and Feynman's solution of it, from the band masses, the Born charges and the vibrations at Γ", "program": "dft", "known_error": "In our tests on six simple semiconductors and halides, the electrons' coupling lay within 20% of the value that follows from measurements in five (listed by Devreese, arXiv:cond-mat/0004497) and was half of it in CuCl (whose measured phonon we took from memory), and holes, edges of d or f bands and compounds of Pb, Bi or Po weren't tested."}, "notes": ["Masses are in electron masses, at the polar phonons' energy from each band edge, and α is the Fröhlich coupling. The model leaves out short-range forces, which can trap a carrier whatever its α.", "Here k is in the reciprocal vectors of the cell that is given.", "The remaining notes are on the crystal's structure and ground state.", "The gap in r²SCAN is typically 20 to 30% too narrow, by our tests."], "caution": "Some of these results are doubtful; see the notes after them.", "structure": {"cell": {"a": 7.712, "b": 5.474, "c": 5.499}, "sites": [["Sr", "2a", 0, 0.2512, 0], ["Ca", "2b", 0.5, 0.2449, 0.0496], ["Ti", "4c", 0.255, 0.2541, 0.5239], ["O", "2a", 0, 0.2049, 0.5101], ["O", "2b", 0.5, 0.3168, 0.4894], ["O", "4c", 0.2286, 0.4738, 0.2286], ["O", "4c", 0.287, 0.0289, 0.783]], "relaxed_in": "r²SCAN", "starting_structure": "a calculated one from the Alexandria database"}, "values": {"electron_frohlich_coupling": 2.35, "electron_polaron_binding_meV": 204, "electron_polaron_mass_m_e": 1.9, "hole_frohlich_coupling": null, "hole_polaron_binding_meV": null, "hole_polaron_mass_m_e": null, "mean_longitudinal_polar_phonon_meV": 84}, "ground_state": {"method": "r²SCAN", "program": "dft", "energy_above_hull_meV_per_atom": 13, "magnetic_order": "none"}, "notes_on_the_results": {"notes": ["ε∞ is 5.44 and ε₀ is too large to be sure of, and 1/ε∞ − 1/ε₀, as a mean over directions, is 0.178. The longitudinal polar modes that screen most lie between 59 and 99 meV.", "Electrons, at Γ: the conductivity mass is 1.1, and α uses ⟨√m⟩² = 1.0. Summed over the polar modes, α is 2.35, and with a mean phonon of 84 meV the length √(ħ/2mω) is 6.6 Å. The polaron is bound by 204 meV, and its mass is 1.9. With the band's anisotropy, the coupling adds to the polaron's mass, to first order, as α = 2.84 would in a round band. By direction and band, the masses run from about 0.56 to 4.0 or more, so one mass stands for them only roughly. The band is no ellipsoid, and by a rough estimate its warping could change the polaron's mass by a tenth to a fifth.", "Holes, at the zone-boundary point k = (0, 0.5, 0.5): the conductivity mass is 2.8, and α uses ⟨√m⟩² = 3.2, over 2 bands. Summed over the polar modes, α is 4.13, and with a mean phonon of 84 meV the length √(ħ/2mω) is 3.8 Å. The polaron is bound by 366 meV, and its mass is 9.6. With the band's anisotropy, the coupling adds to the polaron's mass, to first order, as α = 5.22 would in a round band. The bands' mixing, which is left out, would make the polaron heavier. By direction and band, the masses run from about 1.7 to 21 or more, so one mass stands for them only roughly. So heavy a carrier, with so short a length, may really be a small polaron, which this model doesn't describe. Many carriers would lie further from the edge than the band was followed, so the conductivity mass and the polaron's mass are rough. The band is no ellipsoid, and by a rough estimate its warping could change the polaron's mass by over a fifth. None of these numbers for the holes counts as a value, since in r²SCAN another valley at a point near k = (0, 0.02, 0), or a flat stretch of the band, lies within 0.05 eV of their edge, and the model leaves that out.", "Each band within 0.12 eV of an edge is calculated out to 0.4 Å⁻¹ from it, and interpolated smoothly between the calculated directions. The conductivity mass is from the carriers' mean squared speed in those bands, by Boltzmann's weights. Their kT is set to two fifths of the phonons' energy, so that a parabolic band's current would be carried at that energy.", "For the coupling and the range of masses, a band is taken as a parabola in each direction, which understates α and the polaron's mass where it flattens further out. Where it doesn't reach the phonons' energy, the parabola is fitted where it comes nearest to that, and is rough. In the coupling, a split-off band counts by its Boltzmann factor at 300 K, or is left out if it's over 0.04 eV away and flat in some direction. A polaron's mass is the conductivity mass times the factor that Feynman's whole solution gives for the ellipsoid that best fits its band."]}, "run_times": {"this_property": ["r²SCAN DFPT Γ-point phonons, permittivity and Born charges with their ground state (20 atoms, 72 k-points, further k-points of its own for the field's response): 68 s on 16 vCPUs (AMD EPYC).", "r²SCAN DFPT Γ-point phonons with their ground state (20 atoms, 240 k-points): 2.2 min on 16 vCPUs (AMD EPYC).", "r²SCAN single point with band energies, 2 runs (20 atoms, 36 k-points, bands at 56 k-points): 14 s each on 16 vCPUs (AMD EPYC).", "r²SCAN single point with band energies, 2 runs (20 atoms, 36 k-points): 23 s (bands at 16 k-points) and 26 s (bands at 23 k-points) on 4 vCPUs (AMD EPYC).", "r²SCAN single point with band energies (20 atoms, 36 k-points, bands at 169 k-points): 67 s on 4 vCPUs (Intel Xeon).", "Together these used 69 vCPU-minutes."]}}